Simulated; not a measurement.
{"formula": "Mn2VI6", "space_group": "C2/m", "property": "effective masses", "method": {"name": "r²SCAN+U+rVV10 without spin–orbit coupling or phonons, as the bare bands' conductivity masses, averaged over each edge's carriers at 300 K", "program": "The DFT code and BoltzTraP2 26.3.1", "known_error": "We have no test on magnets, whose masses depend strongly on the functional and the U."}, "notes": ["A carrier's mass is the harmonic mean over directions.", "The distance to the next band is the least at one k-point, among the states within 0.1 eV of the edge.", "Spin–orbit coupling on its heavy atoms can change the masses markedly.", "The moments are held in their order, which a real crystal may have lost at 300 K. Another order, even of nearly the same energy, can halve or double a heavy mass.", "Values are capped at 50 mₑ. A heavier mass is only rough, and the interpolation's noise can make it far too light.", "These masses can depend strongly on the U, and with the same U two codes differed by a quarter in one of our tests. Real carriers in such a crystal may hop as small polarons, which are left out.", "The remaining notes are on the crystal's structure and ground state.", "In our tests on five chlorides and bromides, the gap in r²SCAN with a U was up to 1.5 eV too narrow.", "r²SCAN+U+rVV10 can choose the wrong magnetic order, or give one to a crystal that really has none."], "values": {"electron_mass_mₑ": 1.4, "electron_masses_by_direction_mₑ": {"along b": 0.58, "at 24° from [101]": 2.8, "at 17° from [10−1]": 33}, "electron_mass_within_layers_mₑ": 0.96, "electron_density_of_states_mass_mₑ": 2.8, "effective_density_of_conduction_states_at_300_K_per_cm3": 1.2e+20, "distance_to_the_next_conduction_band_of_its_spin_eV": 0.07, "hole_mass_mₑ": 1.3, "hole_masses_by_direction_mₑ": {"along b": 0.57, "at 22° from [101]": 1.9, "at 19° from [10−1]": "over 50"}, "hole_mass_within_layers_mₑ": 0.87, "hole_density_of_states_mass_mₑ": 2.0, "effective_density_of_valence_states_at_300_K_per_cm3": 7e+19, "distance_to_the_next_valence_band_of_its_spin_eV": 0.07}, "structure": {"cell": {"a": 18.102, "b": 4.13, "c": 8.343, "beta": 104.02}, "sites": [["Mn", "4i", 0.3332, 0, 0.667], ["V", "2a", 0, 0, 0], ["I", "4i", 0.1633, 0, 0.0853], ["I", "4i", 0.1675, 0, 0.5802], ["I", "4i", 0.4988, 0, 0.7603]], "relaxed_in": "r²SCAN+U+rVV10 (U = 1.7 eV on Mn and 1 eV on V)", "starting_structure": "a calculated one from the Alexandria database"}, "ground_state": {"method": "r²SCAN+U+rVV10", "program": "dft", "energy_above_hull_meV_per_atom": 0, "magnetic_order": "antiferromagnetic"}, "notes_on_the_results": {"notes": ["Holes: 0.57 mₑ along b, 1.87 at 22° from [101] and 1100 at 19° from [10−1], with a harmonic mean of 1.31. Within the layers the mass runs from 0.57 mₑ along b to 1.87 at 22° from [101], with a harmonic mean of 0.87. Their density-of-states mass, with all bands and valleys, is 1.99 mₑ. At the edge's own wavevector, the next band of its spin lies 0.16 eV lower. Among the states within 0.1 eV of the edge, that vertical distance falls to about 0.07 eV.", "The magnetic cell is twice as large as the crystal's primitive cell. That folds the bands, so the next band can be the same one, brought from another wavevector."]}, "run_times": {"this_property": ["r²SCAN+U+rVV10 single point with band energies, 7 runs (18 atoms, 81 k-points, spin-polarised): from 30 s (bands at 1 k-point) to 4.8 min (bands at 193 k-points) on 16 vCPUs, summing to 18 min.", "BoltzTraP2, band interpolation and Boltzmann transport (18 atoms, 16 bands, 712 irreducible k-points): 20 s on 4 vCPUs (Intel Xeon).", "Together these used 4.7 vCPU-hours."]}}